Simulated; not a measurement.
{"film": "amorphous Ga–Zn oxide (Ga:Zn = 1:5)", "defect": "one added H", "series": "Added H atoms in amorphous Ga–Zn oxide (Ga:Zn = 1:5), from site to site", "method": "Plane-wave PAW DFT in our DFT code, at the one k-point (¼, ¼, ¼) and at the film's own fixed lattice. r²SCAN found the structures, with the middle of a smooth cutoff at 330 eV in the searches and then at 540 eV. HSE06, DD-PBE0 and HISS are single points at those structures, at 510 eV. DD-PBE0 has 1/ε∞ = 0.288 of exact exchange, by the film's calculated ε∞, and HISS is a double range-separated hybrid. An even number of electrons was relaxed without spin, and then tested for a lower magnetic state in r²SCAN, but in the hybrids only at saddles with a narrow gap. \"HSE06, relaxed\" is no single point, but has each structure converged again in HSE06. At each charge DFT relaxed starting structures about the site, and for a full shell that stayed there a learned potential proposed more. The lowest form at the site was taken, which needn't be the lowest in the cell. Where hops were searched, it then settled, step by step, into any lower minimum that it reaches with its electrons kept, either over less than 0.2 eV or, if that minimum is no hop away, by a way no higher than its lowest hop. Values are for the settled form unless they say otherwise. H was searched throughout one sphere, of radius 3.5 Å about an O, so its forms lie at different places. At +1 it's a hydroxyl. At −1 it was searched as H⁻ on metal, and separately as a hydroxyl beside two electrons that metals trap within 4.2 Å of the H, and a level takes the lower of those in each method unless it says otherwise. That second search mostly began by drawing two metals together as the O between them made way. It had no learned potential, hops or settling, so how fast its form arises is unknown, and charge 0 wasn't started from it. A formation energy has the Fermi level at the conduction edge, counts O from ½O₂ and H from ½H₂ at rest, and has Kumagai and Oba's correction for a charge's images. A level (q/q′) is the Fermi level at which those charges tie. Levels are counted from the same method's conduction edge in the perfect cell, with its atoms at rest, so a negative one is in the gap and a positive one in the band. That edge is at Γ, from a 2×2×2 mesh. Electrons that spread over more than a quarter of the atoms are the band's, and give no value. Atoms' shares and charges, lengths and harmonic wavenumbers are r²SCAN's. A free energy adds the ideal gas and three modes for each atom that comes or goes, and no other change in the film's vibrations or edges. To see whether the glass itself had relaxed, each full shell's form was undone, with any missing O put back in the best of up to 25 holes. A form one hop away wasn't, and may include such a gain. It's the end of one of the lowest few hops, and others may end lower. In, Ga and Zn count as bonded to O within 2.65, 2.35 and 2.5 Å, and to H within 2.45, 2.2 and 2.25. A bond to O is broken or made if it passes that by 0.15 Å on both sides. Coordinates are in Å from the O, the vacant site, the H or the middle of two H.", "film's_making": "The film is modelled by 7 cubic, periodic and stoichiometric cells of 150 atoms, with no surface and no hydrogen of their own. A learned potential cooled each from a melt, at 30 K/ps from 1,900 to 700 K, at no pressure. Most compositions were cooled more slowly, but those like this one then tend to crystallise. 1 more of this film's cells was dropped for beginning to crystallise. r²SCAN relaxed the cells to zero pressure, though a cube keeps a shear stress of about 1 GPa, and aged them: it put a vacancy (neutral, and +2) or a proton at each O, or a hydride beside each metal atom, relaxed, undid that and relaxed again, and kept any form that was over 0.04 eV lower with no O–O or metal–metal bond. A wider search can still find lower ones. A sputtered or ALD film isn't made so, and its structure may differ.", "known_errors": "At 34 sites r²SCAN's search was repeated with twice the effort and another seed. Of their 60 forms, 49 kept their energy within 0.05 eV. Seven came out lower, by up to 0.4 eV (about 30% of r²SCAN's gap), and four higher, by up to 0.75. Forms in five compositions were relaxed again in cells eight times as large, in r²SCAN at the lower cutoff and with no new search. Some bare vacancies then gave their electrons to the band, and fell by 0.4 to 1.5 eV (30% of r²SCAN's gap or more), so the small cell can hold forms that a film wouldn't. They were all three neutral ones whose filled level lay within 0.3 eV of the conduction edge, three of 13 from there to 0.7, and seven of nine at +1 within 0.6, but none of 13 deeper forms. With electrons kept at the defect, 39 levels moved by 0.05 eV (root mean square; 4% of that gap), and 81 formation energies by 0.06, but 20 others, in which more than five atoms move over 0.5 Å, by 0.18 (15%). At the same structures, 16 r²SCAN levels differed in VASP by 0.04 eV, and 40 formation energies by 0.07 (root mean squares; 3 and 5% of the gap). From each method's conduction edge, 29 levels lay on average 0.57 eV higher in r²SCAN than in the RPA with G₀W₀'s edge, and 0.40 higher in HSE06 (19 and 14% of G₀W₀'s gap). DD-PBE0's and HISS's differed from the RPA's by 2 and 5% of it (root mean squares), though their gaps are 17% wider. Those tests were made before the hydroxyl was searched at −1. With about twice the starts its energy stayed within 0.05 eV at 17 of 24 sites, fell at six, by up to 0.3 eV (about 25% of r²SCAN's gap), and rose at one, by 0.4. A site then also starts from the whole cell's other minima, which lowered about one in eight, by a median of 0.3 eV and up to 1.2. Others may be missed by as much. In cells eight times as large, 20 forms with two electrons trapped beside one H were relaxed again too. Five of the nine whose filled level lay over r²SCAN's conduction edge or within 0.3 eV of it gave them to the band, but none of 11 deeper ones. With their electrons kept, their levels moved by 0.05 eV (root mean square; 3% of r²SCAN's gap). With the hydroxyl, 13 r²SCAN levels differed in VASP by 0.02 eV (2% of the gap), and 11 lay on average 0.57 eV over the RPA's, HSE06's 0.36 over, DD-PBE0's 0.04 under and HISS's 0.06 over (19, 12, 1 and 2% of G₀W₀'s gap). The correction for images puts its whole charge at the H, which by a model of two point charges lowers its level by about 0.02 eV.", "lab_check": "We found no measured thermodynamic level or formation energy of this defect in an amorphous film, so those and their trends with composition are unchecked. r²SCAN and HSE06 make H a shallow donor in crystalline ZnO, In₂O₃ and β-Ga₂O₃, as H or muonium is observed to be, while DD-PBE0 and HISS put its (+1/−1) level 0.3 eV under β-Ga₂O₃'s conduction edge. In dense amorphous InGaZnO₄ each method makes the lowest H⁺ stabler than the lowest H⁻ up to the conduction edge, in all eight cells, and in HSE06 no neutral atom was stable at any of 58 sites, as measured carriers and muons imply. A hydroxyl beside two trapped electrons, which was searched after that check, is stabler than the cell's lowest H⁺ at the edge in one of them in DD-PBE0 and HISS, and in none in r²SCAN or HSE06. With no bar set, H⁻'s filled level there (at the 50 or so sites where it stood out from the valence band) was on average 27% shallower in HSE06 than a measured state that grows with H but may be OH's, and 3 to 6% deeper in HISS and DD-PBE0. Five of hydrogen's harmonic wavenumbers in crystalline ZnO and In₂O₃ were 5.3% from measured ones in r²SCAN (root mean square, with the stretches' anharmonicity taken out), which just misses our bar of 5%. HSE06's gap of amorphous InGaZnO₄ is 21% under measured ones, and DD-PBE0's and HISS's are 8 to 9% over.", "cell": {"atoms": "Ga12 Zn60 O78", "side_Å": 12.43, "film's_density_g/cm³": 5.27}, "site": "cell 1, site 107, an O that was chosen at random, apart from its cell's others", "cell's_gap_eV": {"r²SCAN": 1.38, "HSE06": 2.58, "DD-PBE0": 3.65, "HISS": 3.5, "HSE06, relaxed": 2.58}, "calculated_static_permittivity_in_the_correction": 11.1, "charges": [{"charge": "+1", "starting_structures": "54, of which 18 went to another place or bonding", "hydrogen_is": "a hydroxyl", "hydrogen": [{"nearest_O_Å": 0.967, "next_O_Å": 2.48, "between_those_O_Å": 3.28, "nearest_O's_metals": "Zn at 1.94 Å (4 O), Zn at 2.08 Å (4 O), Zn at 2.12 Å (4 O)", "Bader_charge_e": 0.57}], "from_the_chosen_site_Å": 3.42, "film's_change": {"furthest_move": "Zn by 1.15 Å", "move_over_0.5_Å": "3 Zn", "bonds_broken": "2 Zn–O", "bonds_made": "4 Zn–O"}, "atoms_within_3.5_Å_xyz": "H 0.00 0.00 0.00; O -0.16 0.81 0.51; Zn -0.21 0.41 2.40; O 1.67 -1.84 -0.12; O -1.99 -1.48 -0.60; Zn -0.20 -2.56 -0.18; Zn 2.09 -0.43 -1.46; Zn -1.30 2.20 -0.54; Zn 1.32 2.31 0.30; O 0.51 -0.51 -2.63; Zn -1.42 -0.66 -2.32; O 2.59 1.37 -0.82; O -2.37 0.99 -1.66; O 0.27 3.16 -1.20; O -1.03 -1.27 2.98; Zn -3.43 -0.02 -0.34", "H's_wavenumbers_cm⁻¹": [3706, 855, 556], "formation_energy_eV": {"r²SCAN": -0.54, "HSE06": -0.25, "DD-PBE0": 0.2, "HISS": 0.15, "HSE06, relaxed": -0.24}, "of_which_the_images'_correction_in_r²SCAN_eV": 0.13}, {"charge": "0", "searched_without": "any start from the hydroxyl beside trapped electrons, which with one electron may be a form too, and the lowest", "starting_structures": "2, of which 1 trapped their charge elsewhere in the film and 1 gave electrons to the conduction band", "no_form": "r²SCAN found none here, and the hybrids weren't tried."}, {"charge": "−1", "searched_as": "H⁻ on metal", "starting_structures": "45, of which 13 went to another place or bonding and 2 gave electrons to the conduction band", "hydrogen_is": "H on metal", "hydrogen": [{"nearest_O_Å": 2.644, "its_metals": "Zn at 1.62 Å (3 O), Zn at 1.75 Å (3 O), Zn at 2.23 Å (4 O)", "Bader_charge_e": -0.43}], "from_the_chosen_site_Å": 3.09, "film's_change": {"furthest_move": "O by 1.72 Å", "move_over_0.5_Å": "2 O and 4 Zn", "bonds_broken": "5 Zn–O", "bonds_made": "5 Zn–O"}, "atoms_within_3.5_Å_xyz": "H 0.00 0.00 0.00; Zn 0.12 1.34 -0.92; Zn -1.25 -1.03 0.65; Zn 1.68 -0.59 1.34; O 0.74 0.63 2.46; O -2.08 -1.39 -1.08; O 1.68 -2.19 -0.01; Zn -0.95 1.45 2.18; O -1.99 2.20 0.55; O -2.30 -0.09 2.06; O 1.72 1.49 -2.14; O 0.21 -1.10 -2.94; O -1.40 1.49 -2.43; O 0.62 3.12 -0.30; Zn -1.65 -0.47 -2.74; O -1.01 -2.72 1.46; O 3.43 0.04 0.31", "H's_wavenumbers_cm⁻¹": [1616, 809, 610], "formation_energy_eV": {"r²SCAN": 0.82, "HSE06": 0.65, "DD-PBE0": 0.21, "HISS": 0.34, "HSE06, relaxed": 0.64}, "of_which_the_images'_correction_in_r²SCAN_eV": 0.12, "a_lower_form_one_hop_away": {"hop": "from H on metal to a hydroxyl", "barrier_in_r²SCAN_eV": 1.28, "formation_energy_eV": {"r²SCAN": 0.73, "HSE06": 0.52, "DD-PBE0": 0.12, "HISS": 0.37, "HSE06, relaxed": 0.5}}}, {"charge": "−1", "searched_as": "a hydroxyl beside two trapped electrons", "starting_structures": "85, of which 27 gave electrons to the conduction band, 25 went to another place or bonding and 4 trapped their charge elsewhere in the film", "hydrogen_is": "a hydroxyl", "hydrogen": [{"nearest_O_Å": 0.993, "next_O_Å": 1.78, "between_those_O_Å": 2.76, "nearest_O's_metals": "Zn at 1.92 Å (4 O), Zn at 2.03 Å (4 O), Zn at 2.14 Å (4 O)", "Bader_charge_e": 0.62}], "trapped_electrons": {"of_the_highest_filled_level": "Zn with 2 O has 19% (and gains 0.61 e), Zn with 3 O has 16% (and gains 0.46 e)", "closest_of_those_metals": "Zn–Zn at 2.41 Å, against 3.26 in the perfect film"}, "from_the_chosen_site_Å": 3.5, "film's_change": {"furthest_move": "O by 1.84 Å", "move_over_0.5_Å": "3 O and 5 Zn", "bonds_broken": "7 Zn–O", "bonds_made": "5 Zn–O"}, "atoms_within_3.5_Å_xyz": "H 0.00 0.00 0.00; O -0.37 0.82 0.41; O 0.94 -1.40 -0.55; Zn 1.52 0.00 -1.83; Zn -0.53 0.45 2.28; Zn -0.65 -2.47 -0.37; Zn 1.09 2.39 0.32; Zn -1.57 2.16 -0.54; O -2.35 -1.46 -0.76; O 0.00 -0.37 -3.00; Zn -1.82 -0.61 -2.46; O 2.76 1.64 0.80; O -2.71 1.05 -1.72; O -0.04 3.18 -1.17; O -1.39 -1.22 2.85", "H's_wavenumbers_cm⁻¹": [3155, 1099, 864], "trapped_electrons'_Kohn–Sham_level_eV": {"r²SCAN": -0.3, "HSE06": -0.98, "DD-PBE0": -1.92, "HISS": -1.48, "HSE06, relaxed": -1.0}, "formation_energy_eV": {"r²SCAN": 0.85, "HSE06": 0.66, "DD-PBE0": 0.25, "HISS": 0.47, "HSE06, relaxed": 0.64}, "of_which_the_images'_correction_in_r²SCAN_eV": 0.12, "relaxed_at_+1,_in_r²SCAN_at_the_lower_cutoff": {"over_the_form_given_at_+1_eV": 1.29, "film's_furthest_atom_from_its_first_place_Å": 1.64}}], "level_(+1/−1)_from_the_conduction_edge_eV": {"r²SCAN": 0.68, "HSE06": 0.45, "DD-PBE0": 0.0, "HISS": 0.09, "HSE06, relaxed": 0.44}, "that_level_with_each_form_at_−1_eV": {"searched as H⁻ on metal": {"r²SCAN": 0.68, "HSE06": 0.45, "DD-PBE0": 0.0, "HISS": 0.09, "HSE06, relaxed": 0.44}, "searched as a hydroxyl beside two trapped electrons": {"r²SCAN": 0.7, "HSE06": 0.46, "DD-PBE0": 0.03, "HISS": 0.16, "HSE06, relaxed": 0.44}}, "that_level_with_the_lower_forms_one_hop_away_eV": {"r²SCAN": 0.63, "HSE06": 0.39, "DD-PBE0": -0.04, "HISS": 0.11, "HSE06, relaxed": 0.37}, "stable_charge_at_the_conduction_edge,_before_any_hop": {"r²SCAN": "+1", "HSE06": "+1", "DD-PBE0": "+1", "HISS": "+1", "HSE06, relaxed": "+1"}, "those_methods_agree_on_it": true, "notes": ["In the first form at −1, the film doesn't go back once the defect is undone, but in r²SCAN stays 1.13 eV over where it began.", "In DD-PBE0, the other charge is the stable one after that hop.", "In the second form at −1, the film doesn't go back once the defect is undone, but in r²SCAN stays 1.13 eV over where it began."], "note_on_the_runs": "A run of rough relaxations has up to four, with the time of all and the steps of the longest.", "run_times": ["rough r²SCAN relaxations of a search, in our DFT code, 54 runs (150 to 151 atoms): 105 to 1,374 s each on 4 vCPUs (AMD EPYC, Intel Xeon).", "relaxations with a learned potential, and not DFT, 2 runs (151 atoms): 4 to 5 s each on one shared H100.", "r²SCAN relaxation and single point, in our DFT code, 7 runs (150 to 151 atoms): 109 to 267 s each on 8 vCPUs (AMD EPYC, Intel Xeon).", "single points in HSE06, DD-PBE0, HISS, with the search for lower states, in our DFT code, 3 runs (151 atoms): 38 to 59 s each on one H100.", "HSE06 relaxation and single point, in our DFT code, 3 runs (151 atoms): 20 to 22 s each on one H100.", "r²SCAN force constants by finite differences, in our DFT code, 3 runs (151 atoms): 126 to 782 s each on 8 vCPUs (AMD EPYC, Intel Xeon).", "the molecule H₂ in each method, in our DFT code (2 atoms): 46 s on one H200.", "rough r²SCAN relaxations of a search, in our DFT code (150 atoms): 29 s on 8 vCPUs (AMD EPYC).", "single points in HSE06, DD-PBE0, HISS, with the search for lower states, in our DFT code (150 atoms): 35 s on one H200.", "HSE06 relaxation and single point, in our DFT code (150 atoms): 19 s on one H200.", "single points in r²SCAN, HSE06, DD-PBE0, HISS, with the search for lower states, in our DFT code (150 atoms): 97 s on one H200.", "single points in HSE06, with the search for lower states, in our DFT code (150 atoms): 37 s on one H200."]}